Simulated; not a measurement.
{"formula": "Sr6ScGa(BO3)6", "space_group": "R-3", "property": "elastic stiffness", "method": {"name": "r²SCAN, from the stresses under strains of about 1% with the atoms relaxed, at 0 K", "program": "dft", "known_error": "In our tests of r²SCAN on semiconductors and insulators without moments, the bulk modulus was typically 6% from the measured one (167 crystals), and the shear modulus 4%, mostly too high (57)."}, "notes": ["The constants are the independent ones, in Voigt's notation, with x along a and y in the plane of a and b.", "The first three moduli are a polycrystal's, as Hill's means of Reuss's and Voigt's bounds, and they give the sound speeds and the Debye temperature. The hydrostatic bulk modulus is a single crystal's, in the limit of zero pressure. The minimum conductivity is Cahill's estimate of what vibrations alone would carry in the same solid fully disordered, at high temperature, and isn't the crystal's.", "An elastically stable crystal can still have unstable vibrations.", "The remaining notes are on the crystal's structure and ground state.", "The gap in r²SCAN is typically 20 to 30% too narrow, by our tests."], "values": {"bulk_modulus_GPa": 97.2, "shear_modulus_GPa": 52.5, "young_modulus_GPa": 134, "poisson_ratio": 0.27, "elastically_stable": true, "elastic_constants_GPa": {"C11": 153, "C12": 53.8, "C13": 62.9, "C33": 227, "C44": 51.8, "C14": -0.2, "C15": 11.1}, "density_g_per_cm3": 4.33, "hydrostatic_bulk_modulus_GPa": 95.4, "bulk_modulus_bounds_GPa": [95.4, 99.1], "shear_modulus_bounds_GPa": [50.9, 54.2], "universal_anisotropy_index": 0.36, "bulk_over_shear_modulus": 1.85, "young_moduli_along_x_y_z_GPa": [122, 122, 188], "linear_compressibilities_along_x_y_z_per_TPa": [4.21, 4.21, 2.08], "longitudinal_sound_speed_km_per_s": 6.21, "transverse_sound_speed_km_per_s": 3.48, "mean_sound_speed_km_per_s": 3.87, "debye_temperature_K": 505, "minimum_lattice_thermal_conductivity_W_per_m_K": 1.4}, "structure": {"cell": {"a": 12.069, "c": 9.051}, "sites": [["Sr", "18f", 0.0404, 0.4721, 0.3053], ["Sc", "3a", 0, 0, 0], ["Ga", "3b", 0, 0, 0.5], ["B", "18f", 0.0559, 0.1883, 0.2367], ["O", "18f", 0.0091, 0.264, 0.188], ["O", "18f", 0.0292, 0.8766, 0.1428], ["O", "18f", 0.0463, 0.157, 0.3853]], "relaxed_in": "r²SCAN", "starting_structure": "a calculated one from the Materials Cloud three-dimensional crystals database, as copied in the data set Massive Atomic Diversity"}, "ground_state": {"method": "r²SCAN", "program": "dft", "energy_above_hull_meV_per_atom": 0, "magnetic_order": "none"}, "run_times": {"this_property": ["r²SCAN relaxation in a fixed cell for the elastic constants, 5 runs (32 atoms, 4×4×4 k-mesh): from 9 s (1 step) to 40 s (5 steps) on 16 vCPUs (AMD EPYC), summing to 2.4 min."]}}